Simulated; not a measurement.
{"formula": "Y5Sn4", "space_group": "P6_3/mcm", "property": "electric field gradients and quadrupole couplings", "method": {"name": "r²SCAN", "program": "dft", "known_error": "In our tests on 74 crystals, 83 quadrupole couplings of various elements lay typically 10% from the measured ones, and within 25% four times in five, though small ones can be far off."}, "notes": ["The gradients are for atoms at rest. Vzz is the tensor's principal value of largest size. A site's number counts its element's sites in the structure's order.", "Spin–orbit coupling is left out, which can move the gradients at and beside Sn. In our tests it moved some heavy elements' by next to nothing, and Bi's in Bi₂Se₃ by over half."], "caution": "Some of these results are doubtful; see the notes after them.", "structure": {"cell": {"a": 9.331, "c": 6.596}, "sites": [["Y", "4d", "1/3", "2/3", 0], ["Y", "6g", 0.2679, 0, 0.25], ["Sn", "2b", 0, 0, 0], ["Sn", "6g", 0.6103, 0, 0.25]], "relaxed_in": "r²SCAN", "starting_structure": "a calculated one from the Open Quantum Materials Database"}, "values": {"sites": {"Y1": {"Vzz_1e21_V_per_m2": 1.38, "asymmetry": 0.0}, "Y2": {"Vzz_1e21_V_per_m2": -3.93, "asymmetry": 0.02}, "Sn1": {"Vzz_1e21_V_per_m2": 21.3, "asymmetry": 0.0, "Vzz_axis": "along c (towards a neighbouring Sn)"}, "Sn2": {"Vzz_1e21_V_per_m2": 6.36, "asymmetry": 0.31, "Vzz_axis": "along c"}}}, "ground_state": {"method": "r²SCAN", "program": "dft", "energy_above_hull_meV_per_atom": 70, "magnetic_order": "none"}, "notes_on_the_results": {"notes": ["By Löwdin's projections, Sn1's p orbital along the axis of Vzz holds 0.83 electrons, and the two across it 1.06 each on average; Sn2's p orbital along the axis of Vzz holds 1.03 electrons, and the two across it 1.10 each on average. These counts move charge from anions to cations, so they compare only between sites with like neighbours, and to about 0.03 electron. In our tests such counts followed large changes of a gradient, but not always those of about 10%.", "At Y1 and Y2, a coarser mesh of k-points may change the gradient by up to a quarter, or by 0.04 × 10²¹ V/m² where it is small.", "The remaining notes are on the crystal's structure and ground state.", "The crystal lies 70 meV per atom above another structure of this formula, one from the Materials Project in space group Pnma."]}, "run_times": {"this_property": ["r²SCAN single point with electric field gradients, 2 runs (18 atoms): 12 s (216 k-points) and 21 s (490 k-points) on 16 vCPUs (Intel Xeon).", "r²SCAN single point (18 atoms, 216 k-points): 27 s on 16 vCPUs (Intel Xeon).", "Together these used 16 vCPU-minutes."]}}